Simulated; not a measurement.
{"property": "formation energy and charge levels of a defect in a 2D semiconductor or insulator", "host": "monolayer PtS₂ (1T)", "formula": "PtS2", "defect": "Fe on a site of Pt", "symbol": "Fe_Pt", "series": ["Atoms on a site of Pt, in monolayer PtS₂, with what is put in changing", "Monolayers with Fe on the site of a cation, with the host changing"], "method": "Plane-wave PAW DFT in our DFT code, on a free-standing monolayer that repeats only in its plane, with no symmetry and no vibrations. r²SCAN+rVV10 made 80 rough relaxations in a cell of 36 sites at one k-point, from different sites, remade bonds, random moves and net spins, and from the lowest neutral shapes among 120 relaxations in the learned potential PET-MAD and in another. r²SCAN+rVV10 relaxed the lowest few at each charge in the main cell of 75 sites at Γ, and HSE06, which has no dispersion here, relaxed the lowest few of those, and each charge's shape at the next. r²SCAN+rVV10 also tried HSE06's lowest. rev-vdW-DF2 relaxed only r²SCAN+rVV10's lowest, or failing that HSE06's. Each of these three functionals has its own lattice, which is held. Forces were brought under 0.025 eV/Å. The charges from −2 to +2 were tried. The screened hybrid is a single point on HSE06's structure. It is r²SCAN with a share of exact exchange that follows the sheet's calculated screening, from 7% at short range to 100% at long range. Spin–orbit coupling is only in the values that name it, which are single points with any moment along the normal. Each listed charge's lowest state in the main cell was tested by our DFT code's search for lower electronic states. A charged cell is corrected to a lone defect by our own form of the dielectric-slab correction (after Komsa and others, Phys. Rev. X 4, 031044), with r²SCAN+rVV10's static polarisabilities and the far atoms' potentials.", "lab_check_and_known_error": "This kind missed its lab check for levels, sites and ionisation energies, and passed it for the type of doping. The levels were measured by tunnelling in Mo and W dichalcogenides on substrates, while these sheets are free, and are themselves uncertain by 0.1 to 0.35 eV. With spin–orbit shifts added, HSE06's one-electron levels missed 21 measured depths by 0.30 eV on average (14% of the gap, against a mark of 10%), mostly by being shallower, and ordered 87% of clearly different pairs rightly. Its charge transition levels missed 12 by 0.29 eV (15%), the screened hybrid's by 0.27 (14%), and both ordered only 55% rightly. HSE06 had the measured type of doping in 24 of 26 cases, and the site, shape or spin in 10 of 14, some of them measured on thicker crystals, and two hosts' ionisation energies missed by 3% on average. Before doubtful measurements were set aside those were 25 of 29, 10 of 15 and, for three hosts, 6%. No formation energy was checked against a measurement. In r²SCAN+rVV10, and mostly in Mo and W dichalcogenides, a cell about twice as large moved formation energies and levels by 0.02 eV on average (under 1% of the mean energy or gap), though a shallow carrier's can move by 0.2. In that functional VASP repeated 49 formation energies to 0.02 eV on average (0.7% of their mean size), and 99 levels to under 0.01 eV (0.3% of the gap). In 59 cases from across this kind, a search with three times the starts found an HSE06 state that was over 0.1 eV lower (4% of a typical gap) at 10 of 195 charges, by up to 0.85 eV, though at none in a Mo or W dichalcogenide.", "definitions": "A defect counts as named while its guests stay near their sites and no other atom leaves its own by most of a bond. Other defects of the same atoms, such as swaps, weren't searched in full. Charge transition levels are thermodynamic, between the lowest shapes and spins found at each charge, and include the weakly screened energy of charging a sheet in vacuum. Of the band gaps, only the screened hybrid's and G₀W₀'s have that energy too, so a level just beyond another method's edge (a negative depth) can be inside a free sheet's gap. The screened hybrid's depths can be a few tenths of an eV too large, as its gap is mostly wider than G₀W₀'s and lacks spin–orbit coupling. A substrate or a dielectric would narrow the gap, and make donors and acceptors shallower. A carrier spreads over the cell if its mean weight on the outer half of the atoms is over 60% of that on all. A charge that is only such a carrier isn't counted, and a method that doesn't hold a charge has no value for its levels. A defect that is positive at mid-gap acts as a donor, and one that is negative as an acceptor, while a neutral one may still be a deep trap. There two charges are given where a level lies within 0.1 eV, and a neutral defect's spread carrier counts as given up. The screening length is 2π times the in-plane polarisability. One-electron levels are Kohn–Sham eigenvalues above that method's valence band, aligned by the far atoms with no charge correction. They're among the ten bands on either side of the last filled one, less those that spread over the cell. Without spin or spin–orbit coupling each holds two electrons. HSE06's solid reservoirs have r²SCAN+rVV10's cells, which are scaled to its own minimum unless they hold layers, chains or molecules. In a limit that is rich in one of the host's elements, the monolayer sets the other's, and no further compound is considered. A method in which the monolayer is unstable against its elements has no such limits. Heights count from the bent sheet, and nearest atoms are in Å from the defect's middle, with z along the normal. Moments are Hirshfeld's. A small v is a vacancy.", "notes": ["HSE06 suits metals poorly, so its formation energies that rest on metallic Pt are less sure, though the levels don't rest on that. In HSE06, r²SCAN+rVV10 and rev-vdW-DF2 that metal has a cohesion of about 4.9, 6.1 and 5.9 eV an atom.", "The functionals differ over magnetic metals, and HSE06 suits them least, so formation energies from metallic Fe are less sure, though the levels don't rest on that. In HSE06, r²SCAN+rVV10 and rev-vdW-DF2 that metal has 2.9, 2.6 and 2.1 μB, and a cohesion of 3.3, 4.9 and 5.0 eV an atom.", "Fe_Pt(-1) is counted, in r²SCAN+rVV10 and the runs that start from it, with a net spin of 1 μB.", "At the charge +2, HSE06 didn't hold a further hole at the defect.", "In r²SCAN+rVV10 the level to the charge -2 lies well inside the conduction band, and isn't listed.", "In HSE06 the charge +1 is stable over less than 0.15 eV, which is within the method's error."], "host_values": {"lattice_constants_Å": {"HSE06": [3.525], "r²SCAN+rVV10": [3.524], "rev-vdW-DF2": [3.551]}, "bonds_in_HSE06_Å": {"Pt–S": [2.38]}, "band_gap_eV": {"HSE06": 2.69, "screened hybrid": 3.16, "r²SCAN+rVV10": 2.06, "rev-vdW-DF2": 1.76, "r²SCAN+rVV10 with spin–orbit coupling": 2.02, "G₀W₀ from r²SCAN, on HSE06's structure": 3.03}, "valence_band_from_the_vacuum_eV": {"HSE06": -7.02, "screened hybrid": -7.26, "r²SCAN+rVV10": -6.68, "rev-vdW-DF2": -6.56, "r²SCAN+rVV10 with spin–orbit coupling": -6.6}, "static_screening_length_in_r²SCAN+rVV10_Å": 37.1, "carriers_trapped_by_the_perfect_sheet": {"about": "In the same cells and methods, the sheet with no defect was searched for a pair of holes or of electrons that traps itself, from joined atoms and broken bonds, and in HSE06 for a single carrier, from a few distortions. A positive depth means that they are lower trapped than in the band, and a negative one that the state is metastable. No barrier to trapping was calculated, and none of this was checked against a measurement.", "states": [{"carriers": "an electron", "structure_in_HSE06": "No bond is made or broken. The largest moment is 0.37 μB, on Pt.", "transition": "(0/-1)", "below_the_conduction_band_eV": {"HSE06": -0.29, "screened hybrid": 0.0}}, {"carriers": "a hole", "structure_in_HSE06": "No bond is made or broken. The largest moment is 0.27 μB, on S.", "transition": "(+1/0)", "above_the_valence_band_eV": {"HSE06": -0.38}}]}, "formation_energy_eV_per_formula_unit": {"HSE06": -1.43, "r²SCAN+rVV10": -1.1, "rev-vdW-DF2": -0.99}}, "formation_energy_when_neutral_eV": {"from bcc Fe and fcc Pt": {"HSE06": 0.81, "r²SCAN+rVV10": 0.53, "rev-vdW-DF2": 0.55}, "on the two limits": "They are lower bounds, since a guest's own compounds with the host's elements may form first, which can raise them by several eV.", "Pt-rich, with Fe from bcc Fe": {"HSE06": 0.81, "r²SCAN+rVV10": 0.53, "rev-vdW-DF2": 0.55}, "S-rich, with Fe from bcc Fe": {"HSE06": -0.63, "r²SCAN+rVV10": -0.57, "rev-vdW-DF2": -0.45}}, "charge_with_the_Fermi_level_at_mid_gap": {"HSE06": "0", "screened hybrid": "0", "r²SCAN+rVV10": "0", "rev-vdW-DF2": "0"}, "charges_stable_within_the_gap": {"HSE06": [1, 0, -1], "screened hybrid": [1, 0, -1]}, "charge_transition_levels": [{"transition": "(+1/0)", "from_the_vacuum_eV": {"HSE06": -6.94, "screened hybrid": -6.81, "r²SCAN+rVV10": -6.66, "rev-vdW-DF2": -6.54, "r²SCAN+rVV10 with spin–orbit coupling": -6.66}, "above_the_valence_band_eV": {"HSE06": 0.07, "screened hybrid": 0.46, "r²SCAN+rVV10": 0.02, "rev-vdW-DF2": 0.02, "r²SCAN+rVV10 with spin–orbit coupling": -0.06}, "below_the_conduction_band_eV": {"HSE06": 2.62, "screened hybrid": 2.7, "r²SCAN+rVV10": 2.04, "rev-vdW-DF2": 1.74, "r²SCAN+rVV10 with spin–orbit coupling": 2.08}}, {"transition": "(0/-1)", "caution": "Some of these results are doubtful; see the notes after them.", "from_the_vacuum_eV": {"HSE06": -5.56, "screened hybrid": -5.29, "r²SCAN+rVV10": -5.16, "rev-vdW-DF2": -5.31, "r²SCAN+rVV10 with spin–orbit coupling": -5.16}, "above_the_valence_band_eV": {"HSE06": 1.45, "screened hybrid": 1.98, "r²SCAN+rVV10": 1.52, "rev-vdW-DF2": 1.25, "r²SCAN+rVV10 with spin–orbit coupling": 1.44}, "below_the_conduction_band_eV": {"HSE06": 1.24, "screened hybrid": 1.18, "r²SCAN+rVV10": 0.55, "rev-vdW-DF2": 0.51, "r²SCAN+rVV10 with spin–orbit coupling": 0.58}, "notes_on_the_results": {"caution": ["At the charge -1, r²SCAN+rVV10 has another shape or spin than HSE06, and rev-vdW-DF2 starts from that."]}}], "agreement_of_the_methods": "HSE06, r²SCAN+rVV10 and rev-vdW-DF2 agree on the sign of the formation energy from the elements, and span 0.28 eV, or 35% of the largest. HSE06, screened hybrid, r²SCAN+rVV10 and rev-vdW-DF2 agree on its charge at mid-gap. From the vacuum, the 4 functionals' (+1/0) levels span 0.40 eV, or 15% of HSE06's gap. From the vacuum, the 4 functionals' (0/-1) levels span 0.40 eV, or 15% of HSE06's gap.", "states": [{"charge": 1, "method": "HSE06", "net_spin_μB": 3, "structure": "One Fe lies on a site of Pt, with 6 S at 2.35 Å.", "largest_moments_μB": ["Fe 3.33", "S -0.08", "S -0.08", "S -0.08", "S -0.07", "S -0.07", "S -0.07"], "Bader_charges_e": ["Fe +1.26"], "one_electron_levels_in_the_gap_eV": {"HSE06": ["1.05 (×2): up, empty, 77% on S, 16% on Fe, 8% on Pt", "1.68 (×2): down, empty, 71% on Fe, 21% on S, 8% on Pt", "1.75: down, empty, 71% on Fe, 19% on S, 10% on Pt", "2.41 (×2): down, empty, 49% on S, 41% on Fe, 11% on Pt"], "r²SCAN+rVV10 with spin–orbit coupling": ["0.51: empty", "0.57: empty", "0.60: empty", "0.96 (×2): empty", "1.81 (×2): empty", "2.01 (×2): empty"]}, "charge_correction_eV": 0.8, "nearest_atoms": ["Fe 0.00 0.00 0.00", "S -1.73 1.01 -1.23", "S 0.00 2.00 1.23", "S 1.73 1.01 -1.23", "S 1.73 -0.99 1.24", "S 0.00 -1.99 -1.23", "S -1.73 -0.99 1.24", "Pt 1.75 -3.03 0.00", "Pt -1.76 -3.03 0.00", "Pt 3.51 0.01 0.00", "Pt 1.75 3.05 0.00", "Pt -3.51 0.01 0.00", "Pt -1.76 3.05 0.00"], "next_states_found": [{"higher_by_eV": {"HSE06": 0.21}, "net_spin_μB": 1, "structure": "One Fe lies on a site of Pt, with 6 S at 2.34 Å. Its moments are opposed (a broken-symmetry state), so this isn't a true gap between multiplets."}, {"higher_by_eV": {"HSE06": 0.25}, "net_spin_μB": 5, "structure": "One Fe lies 0.24 Å along the normal and 0.29 Å sideways from a site of Pt, with 5 S at 2.32 (×3) and 2.34 (×2) Å. From it, that site's other neighbours are 1 S at 3.10 Å."}]}, {"charge": 0, "method": "HSE06", "net_spin_μB": 2, "structure": "One Fe lies on a site of Pt, with 6 S at 2.34 Å.", "largest_moments_μB": ["Fe 2.52", "S -0.10", "S -0.10", "S -0.09", "S -0.09", "S -0.09", "S -0.09"], "Bader_charges_e": ["Fe +1.13"], "one_electron_levels_in_the_gap_eV": {"HSE06": ["0.08: up, filled, 88% on S, 9% on Pt", "1.91: up, empty, 67% on S, 25% on Fe, 9% on Pt", "2.07: up, empty, 65% on S, 26% on Fe, 9% on Pt", "2.52: down, empty, 41% on S, 34% on Fe, 25% on Pt", "2.61: down, empty, 43% on S, 30% on Pt, 27% on Fe"], "r²SCAN+rVV10 with spin–orbit coupling": ["0.01 (×2): filled", "0.27: filled", "1.26: empty", "1.41: empty", "1.60: empty", "1.68: empty"]}, "nearest_atoms": ["Fe 0.00 0.00 0.00", "S 1.73 1.00 -1.21", "S -1.73 -1.00 1.21", "S 0.01 1.99 1.23", "S -0.01 -1.99 -1.23", "S 1.73 -0.99 1.23", "S -1.73 0.99 -1.23", "Pt 1.75 -3.03 0.00", "Pt -1.75 3.03 0.00", "Pt 1.75 3.04 0.00", "Pt -1.75 -3.04 0.00", "Pt -3.51 0.00 0.00", "Pt 3.51 0.00 0.00"], "next_states_found": [{"higher_by_eV": {"HSE06": 0.2}, "net_spin_μB": 4, "structure": "One Fe lies on a site of Pt, with 6 S at 2.36 (×4) and 2.50 (×2) Å."}]}, {"charge": -1, "method": "HSE06", "net_spin_μB": 5, "structure": "One Fe lies on a site of Pt, with 6 S at 2.46 Å.", "largest_moments_μB": ["Fe 4.01", "S 0.13", "S 0.13", "S 0.13", "S 0.13", "S 0.13", "S 0.13"], "Bader_charges_e": ["Fe +1.42"], "one_electron_levels_in_the_gap_eV": {"HSE06": ["0.13 (×2): up, filled, 78% on S, 19% on Pt", "0.57 (×2): up, filled, 80% on S, 10% on Fe, 10% on Pt", "0.16: down, filled, 88% on S, 10% on Pt", "0.29 (×2): down, filled, 76% on S, 20% on Pt"], "r²SCAN+rVV10 with spin–orbit coupling": ["0.05 (×3): filled", "0.07: filled", "0.20 (×3): filled", "0.23: filled", "0.29: filled", "0.33: filled", "0.85: filled", "0.89: filled"]}, "charge_correction_eV": 0.83, "nearest_atoms": ["Fe 0.00 0.00 0.00", "S 0.00 2.11 1.27", "S 0.00 -2.10 -1.28", "S 1.82 1.05 -1.28", "S 1.82 -1.05 1.28", "S -1.82 -1.05 1.28", "S -1.82 1.06 -1.28", "Pt 1.76 -3.05 0.00", "Pt -1.76 -3.05 0.00", "Pt 3.52 0.00 0.00", "Pt -1.76 3.05 0.00", "Pt 1.76 3.05 0.00", "Pt -3.52 0.00 0.00"], "next_states_found": [{"higher_by_eV": {"HSE06": 0.27}, "net_spin_μB": 3, "structure": "One Fe lies on a site of Pt, with 6 S at 2.35 (×4) and 2.54 (×2) Å."}, {"higher_by_eV": {"HSE06": 0.31}, "net_spin_μB": 1, "structure": "One Fe lies on a site of Pt, with 6 S at 2.33 Å."}]}], "run_times": ["r²SCAN+rVV10 single point in our DFT code (36 atoms): 13 s on 4 vCPUs (AMD EPYC).", "r²SCAN+rVV10 rough relaxations of the search, up to eight in turn, in our DFT code, 20 runs (36 atoms): 27 to 895 s each on 4 vCPUs (AMD EPYC 9755, AMD EPYC 9845).", "relaxations with a learned potential, and not DFT (36 atoms): 4 s on one shared H100.", "relaxations with the learned potential PET-MAD, and not DFT (36 atoms): 98 s on 16 vCPUs (AMD EPYC).", "r²SCAN+rVV10 single point in our DFT code, 5 runs (75 atoms): 23 to 152 s each on 16 vCPUs (AMD EPYC, AMD EPYC 9755, Intel Xeon 6975P-C).", "r²SCAN+rVV10 relaxation in our DFT code, 15 runs (75 atoms): 57 to 237 s each on 16 vCPUs (AMD EPYC 9755, Intel Xeon 6975P-C).", "HSE06 single point in our DFT code (75 atoms): 12 s on one H200.", "HSE06 relaxation in our DFT code, 14 runs (75 atoms): 14 to 23 s each on one H100.", "HSE06 search for a lower electronic state in our DFT code, 3 runs (75 atoms): 24 to 65 s each on one H100.", "r²SCAN+rVV10 search for a lower electronic state in our DFT code, 3 runs (75 atoms): 205 to 811 s each on 16 vCPUs (Intel Xeon 6975P-C).", "screened hybrid single point in our DFT code (75 atoms): 20 s on one H200.", "screened hybrid single point with a search for a lower electronic state in our DFT code, 3 runs (75 atoms): 57 to 123 s each on one H100.", "rev-vdW-DF2 single point in our DFT code (75 atoms): 12 s on 16 vCPUs (AMD EPYC).", "rev-vdW-DF2 relaxation with a search for a lower electronic state in our DFT code, 3 runs (75 atoms): 130 to 275 s each on 16 vCPUs (AMD EPYC 9755, Intel Xeon 6975P-C).", "r²SCAN+rVV10 spin–orbit single point in our DFT code (75 atoms): 12 s on one H200.", "r²SCAN+rVV10 spin–orbit single point with a search for a lower electronic state in our DFT code, 3 runs (75 atoms): 21 to 58 s each on one H100."]}